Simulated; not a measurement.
{"formula": "Ba9Ge4O", "space_group": "I4/m", "property": "large polarons", "method": {"name": "r²SCAN, by Fröhlich's model and Feynman's solution of it, from the band masses, the Born charges and the vibrations at Γ", "program": "dft", "known_error": "In our tests on six simple semiconductors and halides, the electrons' coupling lay within 20% of the value that follows from measurements in five (listed by Devreese, arXiv:cond-mat/0004497) and was half of it in CuCl (whose measured phonon we took from memory), and holes, edges of d or f bands and compounds of Pb, Bi or Po weren't tested."}, "notes": ["Masses are in electron masses, at the polar phonons' energy from each band edge, and α is the Fröhlich coupling. The model leaves out short-range forces, which can trap a carrier whatever its α.", "Here k is in the reciprocal vectors of the cell that is given."], "caution": "Some of these results are doubtful; see the notes after them.", "structure": {"cell": {"a": 13.491, "c": 5.591}, "sites": [["Ba", "2a", 0, 0, 0], ["Ba", "8h", 0.1204, 0.3543, 0], ["Ba", "8h", 0.3289, 0.607, 0], ["Ge", "8h", 0.0993, 0.7559, 0], ["O", "2b", 0, 0, 0.5]], "relaxed_in": "r²SCAN", "starting_structure": "a calculated one, made by putting other elements into a structure from the Materials Project or the Crystallography Open Database and relaxing it with the learned potential PET-OMat"}, "values": {"electron_frohlich_coupling": null, "electron_polaron_binding_meV": null, "electron_polaron_mass_m_e": null, "hole_frohlich_coupling": null, "hole_polaron_binding_meV": null, "hole_polaron_mass_m_e": null, "mean_longitudinal_polar_phonon_meV": 16}, "ground_state": {"method": "r²SCAN", "program": "dft", "energy_above_hull_meV_per_atom": 31, "magnetic_order": "none"}, "notes_on_the_results": {"notes": ["ε∞ is 18.01 and ε₀ is 40.8, and 1/ε∞ − 1/ε₀, as a mean over directions, is 0.0310. The longitudinal polar modes that screen most lie between 9 and 29 meV. One mean stands for them only roughly.", "Electrons, at Γ: the conductivity mass is 0.18, and α uses ⟨√m⟩² = 0.18. Summed over the polar modes, α is 0.40, and with a mean phonon of 16 meV the length √(ħ/2mω) is 36.3 Å. The polaron is bound by 6.3 meV, and its mass is 0.19. None of these numbers for the electrons counts as a value, since in r²SCAN another valley at a point near k = (1, 0, 0.16), or a flat stretch of the band, lies within 0.05 eV of their edge, and the model leaves that out.", "Holes, at a point near k = (0, 0, 0.42): the conductivity mass is 0.83, and α uses ⟨√m⟩² = 0.84. Summed over the polar modes, α is 0.85, and with a mean phonon of 16 meV the length √(ħ/2mω) is 17.0 Å. The polaron is bound by 13.6 meV, and its mass is 0.96. None of these numbers for the holes counts as a value, since in r²SCAN another valley at a point near k = (0.99, 0, 0.08), or a flat stretch of the band, lies within 0.05 eV of their edge, and the model leaves that out.", "With so narrow a calculated gap, ε∞ and a light band's mass can be far off, and the polarons' values with them.", "The remaining notes are on the crystal's structure and ground state.", "In r²SCAN, a gap as narrow as this crystal's is often half the real one, or less."]}, "run_times": {"this_property": ["r²SCAN DFPT Γ-point phonons, permittivity and Born charges with their ground state (14 atoms, 81 k-points, further k-points of its own for the field's response): 2.2 min on 16 vCPUs (AMD EPYC).", "r²SCAN single point with band energies, 2 runs (14 atoms, 48 k-points): 12 s (bands at 49 k-points) and 22 s (bands at 99 k-points) on 16 vCPUs (AMD EPYC).", "r²SCAN single point with band energies, 7 runs (14 atoms, 48 k-points): from 13 s (bands at 5 k-points) to 23 s (bands at 17 k-points) on 4 vCPUs (AMD EPYC), summing to 2.1 min.", "Together these used 54 vCPU-minutes."]}}